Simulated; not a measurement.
{"material": "amorphous SiO₂/largely crystalline HfO₂ with an oxide layer of 75% Nb and 25% Zr", "family": "dipole layers between amorphous silica and largely crystalline hafnia", "design": {"dopant": "Nb", "codopant": "Zr", "share": 25}, "added_cations_1e14_per_cm2": {"Nb": 5.44, "Zr": 1.81}, "method": "Learned potentials made this structure. NEP89 quenched the two films, and PET-MAD relaxed them, and then, with every mass set to 25 u, melted the middle of the stack at 5000 K, held it at 3200 K for 4.5 ps, cooled it to 1400 K in 9 ps and then to 100 K, and relaxed it. r²SCAN at 500 eV (PAW, Γ point, dipole correction) then relaxed it for up to 12 steps, towards 0.12 eV/Å. Atoms tagged 0 stayed where the potentials put them, and those tagged 2 moved as one body. The undoped stacks' and crystalline oxides' values were calculated beforehand in the DFT code, with the same PAW files. A threshold shift is the vacuum step of a blank, which is the same stack with a layer of HfO₂, less this stack's.", "check_against_measurements": "This method missed its check: for six elements, differences between mean shifts were 0.32 V off, where 0.25 was allowed and predicting no change gives 0.44. That supports a large change's direction, and not its size. The other quantities are unchecked. No measured shift was compared for Nb. No measured shift was compared for Zr.", "limits": "There is no silicon channel, gate metal or fixed charge, and the layer was put at the interface by hand. The potentials have no explicit long-range electrostatics. PET-MAD's energies favour large dipoles more than r²SCAN's do, so it probably exaggerates differences between layers. The slab's free faces can set its gap. The melt's height is fixed by an assumed volume for each oxide, which the added thickness mostly repeats.", "note": "This is one small glass. Its step scatters from glass to glass by 0.6 to 1.2 V, depending on the layer, so only the mean of many is a prediction. A state's shares are as the DFT code divides it among the atoms, and another division would give other shares.", "zero_of_the_shifts": "The blank only adds HfO₂ to HfO₂, which should shift nothing, yet its vacuum step lies 0.26 ± 0.05 V from that of the stack with no layer, for an unknown cause. So the zero of these shifts is unsure by about that much, and those from the blank were mostly more negative than the measured ones. This layer's mean shift is negative from the blank and positive from the stack with no layer, so the calculation doesn't show which way it moves a threshold.", "threshold_shift_of_all_cells_V": {"mean": -0.156, "standard_error": 0.06, "cells": 126, "mean_from_the_stack_with_no_layer": 0.112}, "r2SCAN": {"vacuum_step_hafnia_less_silica_eV": -1.603, "slab_gap_eV": 2.899, "highest_filled_state_shares": {"Si": 0.0, "O": 0.95, "Hf": 0.03, "Zr": 0.01, "Nb": 0.0}, "lowest_empty_state_shares": {"Si": 0.02, "O": 0.32, "Hf": 0.0, "Zr": 0.03, "Nb": 0.64}, "threshold_shift_V": -0.799, "largest_force_left_eV_per_angstrom": 0.068, "dopants": {"Nb": {"effective_coordination_number": 4.45, "oxygen_bond_angstrom": 1.904, "share_of_its_oxygens_on_Si": 0.36, "share_of_its_oxygens_on_Hf": 0.32}, "Zr": {"effective_coordination_number": 5.53, "oxygen_bond_angstrom": 2.077, "share_of_its_oxygens_on_Si": 0.25, "share_of_its_oxygens_on_Hf": 0.5}}, "Si_O_Si_bridges": 41, "oxygens_on_one_Si": 14, "O_O_bonds": 0}, "structure_from_the_learned_potentials": {"cell_angstrom": [10.5, 10.5, 30.0], "elements": "Si O O O O O Si Si Si O O Si O O O O Si O Si O O Si Si O O O Si O O Si O O Si Si O Si O Si O O Si Si Si O O O O O Si O O O O O O O O O Si O O O Si O Si O Si O O O Si O Hf Hf Hf O O O O O O O O O O O O Hf Hf Hf O O Hf Hf Hf O Hf Hf O Hf Hf O O O O O Hf O O O Hf Hf O Hf O O O Hf O Hf O O O O O O O O Hf O O O O O O Hf Hf Hf O Hf O O O O O O O O Zr Nb O O O O O Nb O Nb O Nb O Nb O O O Zr O O Nb O O", "tags": "111000101110100101011000000101000111100011001001010100101011011010010101222211222112211111121122212121211122111121112212211112222212212122211122111111111111111111111111111", "positions_angstrom": [[8.355, 5.772, 11.516], [8.877, 5.156, 10.094], [7.746, 10.03, 18.839], [1.648, 9.165, 5.799], [3.771, 7.743, 5.421], [7.476, 1.032, 6.062], [0.81, 2.227, 13.059], [8.667, 5.42, 8.475], [3.192, 9.296, 13.794], [0.962, 0.737, 12.395], [5.674, 3.145, 11.414], [5.131, 8.196, 6.208], [4.171, 0.115, 13.723], [7.151, 5.95, 8.355], [3.136, 3.356, 7.364], [9.66, 10.398, 14.912], [9.757, 3.975, 6.453], [6.897, 5.291, 12.095], [4.71, 3.02, 7.336], [1.901, 2.351, 14.252], [1.979, 4.248, 9.632], [0.182, 9.459, 6.415], [2.316, 7.725, 6.117], [6.136, 0.165, 8.084], [9.752, 8.157, 6.078], [8.655, 4.036, 7.642], [6.038, 0.501, 6.525], [1.042, 8.782, 11.177], [9.465, 2.635, 5.648], [2.038, 4.61, 11.24], [4.958, 1.707, 6.398], [1.26, 6.576, 5.698], [10.224, 6.617, 6.263], [2.284, 7.721, 11.275], [2.249, 1.882, 16.855], [5.766, 2.168, 10.197], [3.227, 4.09, 15.729], [5.891, 5.716, 7.366], [1.317, 1.88, 8.666], [0.708, 3.971, 7.17], [6.569, 0.163, 9.622], [1.961, 3.017, 15.746], [0.189, 0.71, 8.825], [9.818, 6.382, 7.834], [9.198, 9.574, 12.213], [0.458, 9.828, 7.991], [9.933, 0.17, 5.699], [5.197, 0.629, 10.443], [9.016, 1.282, 6.416], [1.128, 3.484, 12.02], [6.062, 6.858, 6.192], [10.225, 0.373, 10.282], [9.345, 1.273, 8.036], [4.539, 5.926, 8.258], [3.377, 7.624, 10.061], [2.402, 7.455, 7.728], [8.271, 7.347, 11.242], [9.585, 5.311, 5.525], [0.139, 10.073, 11.609], [3.553, 4.611, 11.922], [4.741, 8.423, 7.779], [8.785, 2.066, 16.128], [8.928, 1.318, 14.702], [5.104, 2.772, 8.881], [7.847, 8.826, 11.664], [5.697, 9.625, 5.702], [1.774, 3.389, 8.235], [1.649, 6.205, 11.438], [5.662, 4.224, 6.767], [0.591, 3.818, 15.989], [3.788, 7.325, 8.534], [7.341, 9.427, 10.242], [4.371, 4.501, 24.139], [7.872, 9.754, 24.157], [6.121, 1.837, 23.042], [7.871, 0.722, 22.765], [0.807, 7.401, 19.053], [9.616, 7.396, 20.943], [6.123, 8.459, 24.526], [4.372, 3.248, 22.554], [7.875, 8.503, 22.572], [7.892, 7.198, 19.045], [2.657, 9.717, 20.076], [6.119, 5.648, 24.572], [6.118, 0.403, 24.578], [7.947, 4.759, 18.718], [6.124, 2.02, 20.886], [2.568, 6.232, 19.068], [4.415, 8.694, 20.442], [6.137, 5.871, 19.204], [2.702, 7.275, 20.885], [4.371, 0.721, 22.757], [0.502, 9.33, 15.89], [0.774, 3.039, 20.349], [4.371, 9.755, 24.154], [0.871, 0.722, 22.758], [0.871, 4.503, 24.144], [7.977, 3.366, 20.34], [4.374, 8.501, 22.571], [6.121, 0.772, 19.194], [7.87, 4.501, 24.143], [5.15, 5.824, 14.184], [2.621, 0.405, 24.575], [5.696, 7.207, 16.274], [7.664, 2.029, 18.826], [5.551, 4.865, 17.354], [2.623, 7.091, 23.051], [9.618, 3.209, 24.518], [10.365, 10.144, 17.577], [3.18, 8.34, 12.476], [4.442, 3.278, 20.465], [0.888, 8.765, 20.5], [9.624, 8.462, 24.528], [7.874, 8.728, 20.411], [9.497, 1.996, 20.941], [10.122, 5.652, 17.681], [7.872, 5.977, 22.759], [9.62, 1.84, 23.046], [4.517, 7.446, 18.834], [9.623, 7.092, 23.052], [2.623, 5.65, 24.572], [1.749, 9.582, 14.363], [6.055, 9.865, 20.693], [1.09, 1.172, 19.416], [4.152, 5.03, 19.548], [2.622, 3.21, 24.51], [0.867, 3.249, 22.56], [9.622, 0.404, 24.579], [2.621, 1.838, 23.041], [7.871, 3.249, 22.557], [6.28, 4.501, 20.621], [9.621, 5.65, 24.572], [0.873, 5.974, 22.758], [9.703, 9.85, 20.41], [0.872, 8.5, 22.57], [9.499, 0.79, 18.897], [0.871, 9.756, 24.153], [6.122, 7.092, 23.051], [6.12, 3.207, 24.511], [2.713, 0.672, 18.353], [6.091, 7.291, 20.87], [1.547, 4.658, 19.486], [4.373, 5.974, 22.754], [2.621, 8.462, 24.524], [4.681, 9.948, 18.407], [4.313, 1.892, 18.986], [7.401, 1.156, 14.1], [3.993, 8.294, 14.833], [4.24, 8.526, 17.011], [6.037, 8.092, 14.484], [10.031, 2.86, 18.632], [10.492, 7.42, 15.396], [3.167, 6.553, 16.985], [6.097, 9.627, 15.396], [7.846, 7.427, 14.526], [9.252, 6.277, 14.575], [6.604, 8.762, 12.735], [9.519, 6.082, 19.317], [9.633, 4.649, 20.602], [5.265, 4.432, 12.73], [2.45, 9.492, 17.051], [4.474, 5.47, 16.053], [5.263, 3.059, 13.977], [8.464, 4.984, 15.533], [9.414, 5.623, 12.772], [9.36, 3.777, 17.006], [9.786, 2.263, 13.642], [2.656, 2.467, 20.989], [5.56, 1.182, 14.607], [5.289, 1.44, 16.295], [7.288, 1.632, 9.885]]}, "structure_after_r2SCAN": {"cell_angstrom": [10.5, 10.5, 30.0], "elements": "Si O O O O O Si Si Si O O Si O O O O Si O Si O O Si Si O O O Si O O Si O O Si Si O Si O Si O O Si Si Si O O O O O Si O O O O O O O O O Si O O O Si O Si O Si O O O Si O Hf Hf Hf O O O O O O O O O O O O Hf Hf Hf O O Hf Hf Hf O Hf Hf O Hf Hf O O O O O Hf O O O Hf Hf O Hf O O O Hf O Hf O O O O O O O O Hf O O O O O O Hf Hf Hf O Hf O O O O O O O O Zr Nb O O O O O Nb O Nb O Nb O Nb O O O Zr O O Nb O O", "tags": "111000101110100101011000000101000111100011001001010100101011011010010101222211222112211111121122212121211122111121112212211112222212212122211122111111111111111111111111111", "positions_angstrom": [[8.48, 5.775, 11.485], [8.93, 5.117, 10.067], [8.015, 9.984, 18.755], [1.648, 9.165, 5.799], [3.771, 7.743, 5.421], [7.476, 1.032, 6.062], [1.022, 2.21, 13.021], [8.667, 5.42, 8.475], [3.461, 9.331, 13.766], [1.121, 0.724, 12.342], [5.835, 3.156, 11.373], [5.131, 8.196, 6.208], [4.47, 0.124, 13.708], [7.151, 5.95, 8.355], [3.136, 3.356, 7.364], [9.956, 10.356, 14.857], [9.757, 3.975, 6.453], [7.035, 5.305, 12.091], [4.71, 3.02, 7.336], [2.166, 2.317, 14.164], [2.038, 4.262, 9.622], [0.182, 9.459, 6.415], [2.316, 7.725, 6.117], [6.136, 0.165, 8.084], [9.752, 8.157, 6.078], [8.655, 4.036, 7.642], [6.038, 0.501, 6.525], [1.15, 8.763, 11.208], [9.465, 2.635, 5.648], [2.186, 4.608, 11.228], [4.958, 1.707, 6.398], [1.26, 6.576, 5.698], [10.224, 6.617, 6.263], [2.404, 7.727, 11.309], [2.545, 1.774, 16.746], [5.841, 2.172, 10.16], [3.501, 4.009, 15.682], [5.891, 5.716, 7.366], [1.317, 1.88, 8.666], [0.708, 3.971, 7.17], [6.642, 0.167, 9.602], [2.24, 2.937, 15.674], [0.189, 0.71, 8.825], [9.818, 6.382, 7.834], [9.317, 9.557, 12.208], [0.458, 9.828, 7.991], [9.933, 0.17, 5.699], [5.298, 0.635, 10.462], [9.016, 1.282, 6.416], [1.286, 3.48, 12.002], [6.062, 6.858, 6.192], [10.278, 0.351, 10.289], [9.345, 1.273, 8.036], [4.539, 5.926, 8.258], [3.441, 7.64, 10.06], [2.402, 7.455, 7.728], [8.41, 7.344, 11.169], [9.585, 5.311, 5.525], [0.254, 10.065, 11.602], [3.704, 4.578, 11.898], [4.741, 8.423, 7.779], [9.066, 1.981, 16.135], [9.208, 1.271, 14.692], [5.104, 2.772, 8.881], [7.987, 8.818, 11.61], [5.697, 9.625, 5.702], [1.774, 3.389, 8.235], [1.81, 6.2, 11.487], [5.662, 4.224, 6.767], [0.873, 3.726, 15.957], [3.788, 7.325, 8.534], [7.459, 9.449, 10.207], [4.648, 4.451, 24.055], [8.148, 9.703, 24.073], [6.398, 1.786, 22.958], [8.148, 0.671, 22.68], [1.075, 7.351, 18.983], [9.892, 7.348, 20.859], [6.399, 8.409, 24.442], [4.649, 3.198, 22.47], [8.152, 8.453, 22.488], [8.18, 7.154, 18.965], [2.935, 9.676, 20.012], [6.396, 5.598, 24.487], [6.394, 0.352, 24.494], [8.232, 4.718, 18.648], [6.401, 1.972, 20.793], [2.837, 6.176, 19.0], [4.693, 8.648, 20.376], [6.411, 5.825, 19.131], [2.969, 7.23, 20.803], [4.648, 0.67, 22.673], [0.789, 9.275, 15.833], [1.051, 2.984, 20.274], [4.647, 9.705, 24.07], [1.147, 0.672, 22.674], [1.148, 4.452, 24.06], [8.249, 3.313, 20.26], [4.65, 8.45, 22.486], [6.395, 0.735, 19.085], [8.146, 4.451, 24.058], [5.339, 5.817, 14.146], [2.898, 0.355, 24.491], [5.946, 7.157, 16.227], [7.934, 1.992, 18.739], [5.84, 4.804, 17.29], [2.899, 7.041, 22.967], [9.894, 3.159, 24.433], [10.621, 10.051, 17.517], [3.349, 8.371, 12.456], [4.718, 3.226, 20.387], [1.16, 8.721, 20.419], [9.901, 8.411, 24.443], [8.147, 8.686, 20.326], [9.773, 1.944, 20.857], [10.414, 5.611, 17.6], [8.148, 5.926, 22.675], [9.897, 1.789, 22.962], [4.788, 7.4, 18.771], [9.899, 7.042, 22.968], [2.9, 5.6, 24.488], [2.041, 9.673, 14.357], [6.325, 9.824, 20.595], [1.358, 1.122, 19.316], [4.418, 4.979, 19.483], [2.899, 3.159, 24.426], [1.143, 3.199, 22.476], [9.899, 0.354, 24.495], [2.898, 1.788, 22.956], [8.147, 3.199, 22.473], [6.554, 4.451, 20.533], [9.898, 5.599, 24.488], [1.149, 5.924, 22.674], [9.976, 9.801, 20.319], [1.148, 8.45, 22.486], [9.768, 0.742, 18.799], [1.148, 9.706, 24.069], [6.398, 7.042, 22.966], [6.397, 3.157, 24.427], [2.995, 0.61, 18.292], [6.372, 7.246, 20.786], [1.8, 4.623, 19.422], [4.649, 5.924, 22.669], [2.898, 8.412, 24.44], [4.949, 9.9, 18.317], [4.578, 1.848, 18.903], [7.69, 1.112, 14.07], [4.241, 8.292, 14.786], [4.494, 8.468, 16.954], [6.286, 8.053, 14.453], [10.3, 2.824, 18.572], [10.787, 7.384, 15.265], [3.434, 6.485, 16.924], [6.378, 9.591, 15.361], [8.095, 7.374, 14.47], [9.517, 6.238, 14.502], [6.762, 8.732, 12.694], [9.811, 6.03, 19.246], [9.904, 4.604, 20.534], [5.431, 4.405, 12.711], [2.701, 9.415, 17.018], [4.735, 5.397, 16.008], [5.547, 3.042, 13.967], [8.747, 4.934, 15.465], [9.584, 5.606, 12.69], [9.627, 3.737, 16.948], [10.026, 2.262, 13.657], [2.931, 2.406, 20.901], [5.872, 1.161, 14.605], [5.691, 1.407, 16.308], [7.352, 1.644, 9.809]]}, "run_times": ["melt and quench of 2 cells with the learned potential PET-MAD, 64 runs (171 atoms): 4,089 to 6,558 s each on 4 vCPUs (AMD EPYC).", "r²SCAN relaxation, 128 runs (171 atoms): 105 to 1,025 s each on 16 vCPUs (AMD EPYC, Intel Xeon).", "HSE06 single point, 4 runs (171 atoms): 503 to 756 s each on 16 vCPUs (AMD EPYC)."]}